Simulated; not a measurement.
{"formula": "Ca3Ni4Si4", "space_group": "I-43m", "property": "surface energy and work function", "of": {"face": "(1 1 0)", "terminations": ["CaNi2Si2, with Ni at 1.35 Å beneath it as cut", "Ni, with Si at 0.54 Å beneath it as cut"]}, "method": {"name": "r²SCAN on a slab", "program": "dft", "known_error": "In our r²SCAN tests, work functions were 0.2 eV too low on average and up to 0.7 (37 faces of 16 crystals), and five elements' mean surface energies within 21% of measurement; compounds' are untested."}, "notes": ["The slab has no spin, so any moment that Ni would take up at the face is left out.", "The surface stress is rough: in our test on one face of a metal, it went from 0.8 to 1.9 N/m with the mesh and the thickness.", "The slab's two sides differ, so its energy and stress are their means, and any pair of numbers is in the order of the terminations.", "The slab is bare and stoichiometric. A learned potential (PET-OMat) chose its cut and starting positions, from which r²SCAN relaxed it, with its middle held. A reconstruction may have been missed, and no other thickness was tried."], "structure": {"cell": {"a": 7.15}, "sites": [["Ca", "6b", 0, 0.5, 0.5], ["Ni", "8c", 0.1335, 0.1335, 0.1335], ["Si", "8c", 0.3134, 0.3134, 0.3134]], "relaxed_in": "r²SCAN", "starting_structure": "a calculated one from the Alexandria database", "slab": {"atoms": 33, "thickness_A": 15.2, "surface_cell": {"a": 6.19, "b": 6.19, "gamma": 109.5}}}, "values": {"mean_surface_energy_J_per_m2": 1.3, "work_function_eV": [3.5, 3.7], "mean_tensile_surface_stress_averaged_over_directions_N_per_m": 0.8, "outer_atoms_move_out_from_slab_middle_A": [{"Ca": 0.34, "Ni": -0.22, "Si": 0.01}, {"Ni": -0.38}]}, "ground_state": {"method": "r²SCAN", "program": "dft", "energy_above_hull_meV_per_atom": 8, "magnetic_order": "none"}, "notes_on_the_results": {"notes": ["The cut breaks 11.1 Ni–Si (2.35 Å), 8.3 Ca–Ni (2.95 Å), 8.3 Ca–Si (2.93 Å), 8.3 Ni–Ni (2.70 Å) and 5.5 Ca–Ca (3.58 Å) bonds per nm², besides 8.3 Ca–Si (3.44 Å) contacts, for the two new faces together.", "Another cut of this face gives 1.4 J/m²."]}, "run_times": {"this_property": ["The learned potential PET-OMat, first guess at the structure, which DFT may not use (11 atoms): 5 s on 4 vCPUs (AMD EPYC).", "The learned potential PET-OMat, screening and relaxations of candidate slabs, 3 runs (at most 112 atoms): from 74 s (1 face) to 3.5 min (7 faces) on 16 vCPUs, summing to 6.1 min.", "r²SCAN relaxation in a fixed cell, 5 runs (cell with vacuum): from 30 s (33 atoms, 36 k-points, 4 steps) to 8.5 min (66 atoms, 18 k-points, 5 steps) on 16 vCPUs, summing to 15 min.", "r²SCAN relaxation in a fixed cell (66 atoms, 24 k-points, cell with vacuum, 5 steps): 8 s on one H100 GPU.", "r²SCAN single point, 8 runs: from 33 s (33 atoms, 81 k-points, cell with vacuum) to 6.3 min (66 atoms, 32 k-points, cell with vacuum) on 16 vCPUs, summing to 18 min.", "r²SCAN single point, 2 runs (11 atoms): 2.0 min (1,053 k-points) and 3.7 min (1,216 k-points) on 4 vCPUs (Intel Xeon).", "r²SCAN single point (22 atoms, 608 k-points): 8 s on one H100 GPU.", "Together these used 11 vCPU-hours and 15 s of an H100.", "These runs were for 6 cuts of its faces together."]}}